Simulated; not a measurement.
{"formula": "LaIrInGa4", "space_group": "P4/mmm", "property": "plasma frequency and Fermi velocity", "method": {"name": "r²SCAN", "program": "The DFT code and BoltzTraP2 26.3.1", "known_error": "In our tests on 28 metals, its plasma frequencies missed the measured ones by 13% in the median and were mostly too high, most of all in the magnets Fe and FeSn, at 1.7 and 2.6 times the measured."}, "notes": ["BoltzTraP2 interpolated the bands from 360 irreducible k-points. The sums over the Fermi surface are at 300 K, without spin–orbit coupling. The plasma frequency is Drude's, unscreened. All electrons are taken to have one mean free path λ, which isn't calculated. Correlations that make electrons heavier are left out."], "values": {"plasma_frequency_eV": 4.55, "rms_fermi_velocity_1e5_m_per_s": 7.28, "resistivity_times_mean_free_path_1e-16_ohm_m2": 18.2, "lowest_plasma_frequency_eV": 3.43, "highest_plasma_frequency_eV": 5.02, "resistivity_times_mean_free_path_along_best_axis_1e-16_ohm_m2": 14.8, "resistivity_times_mean_free_path_along_worst_axis_1e-16_ohm_m2": 33.5}, "structure": {"cell": {"a": 4.5, "c": 7.024}, "sites": [["La", "1a", 0, 0, 0], ["Ir", "1b", 0, 0, 0.5], ["In", "1c", 0.5, 0.5, 0], ["Ga", "4i", 0, 0.5, 0.3156]], "relaxed_in": "r²SCAN", "starting_structure": "a calculated one from the Open Quantum Materials Database"}, "ground_state": {"method": "r²SCAN", "program": "dft", "energy_above_hull_meV_per_atom": 46, "magnetic_order": "none"}, "notes_on_the_results": {"notes": ["The plasma frequency is 5.02 eV in the ab plane and 3.43 along c, with a root mean square of 4.55. On their own k-mesh, these sums have 0.30 states per eV and atom at the Fermi level.", "The resistivity times λ is 14.8 × 10⁻¹⁶ Ω m² in the ab plane and 33.5 along c, with a harmonic mean of 18.2."]}, "run_times": {"this_property": ["r²SCAN single point with band energies, 2 runs (7 atoms, 288 k-points): 16 s (bands at 65 k-points) and 16 s (bands at 147 k-points) on 4 vCPUs (AMD EPYC).", "r²SCAN single point with band energies, 3 runs (7 atoms, 288 k-points): from 8 s (bands at 320 k-points) to 9 s (bands at 360 k-points) on 16 vCPUs (AMD EPYC), summing to 25 s.", "BoltzTraP2, band interpolation and Boltzmann transport, 3 runs (7 atoms, 3 bands): from 9 s (65 irreducible k-points) to 11 s (147 irreducible k-points) on 4 vCPUs (AMD EPYC), summing to 29 s.", "Together these used 11 vCPU-minutes."]}}